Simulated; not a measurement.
{"formula": "KMgMoF6", "space_group": "Imma", "property": "refractive index and optical absorption", "method": {"name": "r²SCAN+U by independent particles, moved to HSE06's gap, without excitons, local fields, phonons or spin–orbit coupling", "program": "dft", "known_error": "We have no test on magnets, and in our tests on 54 other crystals with direct gaps over 1.2 eV, it missed the refractive index measured below the gap by 3% on average."}, "notes": ["In a magnet one shift for all transitions is crude, and those within an ion's own shell, which colour many such crystals, are missing.", "The onsets share the error of HSE06's gap. In our one test on a magnet of a 4d or 5d metal HSE06's gap was about 2 eV wider than the measured one, and in 44 magnetic insulators of 3d metals it missed by 0.7 eV on average.", "The remaining notes are on the crystal's structure and ground state.", "The gap in r²SCAN+U may be too narrow, but a U on Mo or W can also open a gap in a crystal that is really a metal.", "r²SCAN+U can choose the wrong magnetic order, or give one to a crystal that really has none."], "caution": "Some of these results are doubtful; see the notes after them.", "structure": {"cell": {"a": 7.317, "b": 7.555, "c": 10.576}, "sites": [["K", "4e", 0, 0.25, 0.545], ["Mg", "4c", 0.25, 0.25, 0.25], ["Mo", "4a", 0, 0, 0], ["F", "4e", 0, 0.25, 0.2962], ["F", "4e", 0, 0.25, 0.917], ["F", "16j", 0.2152, 0.0657, 0.1159]], "relaxed_in": "r²SCAN+U (U = 2.7 eV on Mo)", "starting_structure": "a calculated one from the Alexandria database"}, "values": {"refractive_index_at_long_wavelengths": 1.45, "electronic_permittivity": 2.1, "refractive_index_at_589_nm": 1.46, "refractive_index_at_589_nm_by_polarisation": {"along a": 1.47, "along b": 1.46, "along c": 1.45}, "birefringence_at_long_wavelengths": 0.019, "birefringence_at_589_nm": 0.02, "abbe_number": 61, "onset_of_direct_absorption_at_1_per_μm_eV": 4.91, "onset_above_band_gap_eV": 1.15, "onset_of_direct_absorption_at_10_per_μm_eV": 7.92, "direct_absorption_at_589_nm_per_μm": 0, "efficiency_of_an_ideal_solar_cell_0.5_μm_thick_by_direct_absorption_percent": 0.0}, "ground_state": {"method": "r²SCAN+U", "program": "dft", "energy_above_hull_meV_per_atom": 31, "magnetic_order": "ferromagnetic", "kind_of_order_is_decided_in_this_method": false}, "notes_on_the_results": {"notes": ["Every transition is moved up by 0.01 eV, which makes the least direct gap 4.02 eV, as in HSE06. The band gap in HSE06 is 3.76 eV, and without a phonon or the flip of a spin nothing is absorbed between the two.", "The transition across r²SCAN+U's least direct gap, at Γ, is forbidden or nearly so: its Kane energy 2|p|²/m is under 0.01 eV. No transition at that point up to 3.0 eV higher has a mean Kane energy of 1 eV.", "Direct absorption that is under 1 per μm, but can still matter in a thick piece, begins at the least direct gap of 4.02 eV.", "Some polarisation reaches 1 per μm at 4.58 eV, but from 6.45 to 7.13 eV none does, and only at 7.46 eV do they all. By axis, it is first reached at 7.42 eV along a, 4.58 eV along b and 7.21 eV along c. In between, the strongest absorption falls back to 0.29 per μm, at 6.66 eV.", "Up to 11 eV, the mean ε₂, smoothed by 0.1 eV, has peaks of 1.9 at 9.1 eV and 2.0 at 9.8 eV.", "A weaker band lies below the main absorption, and the onset at 1 per μm may be either's.", "The remaining notes are on the crystal's structure and ground state.", "The magnetic order is undecided, since the lowest states are too close to rank with confidence.", "The gap depends on the order: in r²SCAN+U and on the same k-points, another state, with opposed spins and no net moment, has a gap that is 0.33 eV wider."]}, "run_times": {"this_property": ["HSE06 single point with band energies (18 atoms, 16 k-points, bands at 3 k-points, spin-polarised): 34 s on 16 vCPUs (Intel Xeon).", "PBEsol+U single point (18 atoms, 2×2×2 k-mesh, spin-polarised): 7 s on 4 vCPUs (Intel Xeon).", "HSE06 single point (18 atoms, 16 k-points, spin-polarised): 19 s on 16 vCPUs (Intel Xeon).", "r²SCAN+U single point with independent-particle optics (18 atoms, 128 k-points, 148 bands, k·p interpolation between the k-points, spin-polarised): 46 s on 16 vCPUs (Intel Xeon).", "r²SCAN+U single point with independent-particle optics (18 atoms, 128 k-points, 1 k-point for the optics, 44 empty bands, spin-polarised): 34 s on 16 vCPUs (Intel Xeon).", "Together these used 36 vCPU-minutes."]}}